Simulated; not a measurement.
{"layers_of": "iPr-amd", "formula": "C8H17N2", "series": "Only the coverage changes.", "abbreviations": {"iPr-amd": "N,N'-diisopropylacetamidinate, C8H17N2"}, "face": "θ-CuAl₂(001)", "about": "Part of a network of reactions for the thermal atomic layer deposition of CuAl2 on itself. The slab was cut from the crystal at rev-vdW-DF2's lattice (a = 6.044, c = 4.870 Å), and is 7.1 Å thick, with its lowest 55% of atoms held and Al outermost. In rev-vdW-DF2 it had the lowest surface energy of 29 endings of 9 low-index faces that aren't polar, each in its smallest cell, at chemical potentials midway between those of the film's equilibria with its two neighbouring solids. In rev-vdW-DF2's tests of this slab with Cl, CO and an adatom, a finer k-mesh than the energies' moved an energy of adsorption by up to 0.07 eV (5.8%), a wider cell (where the site was the same) by 0.02 eV (1.8%), and more held layers by 0.10 eV (8.0%), where the percentages are of those energies' mean size. The film is taken to be this form of the crystal, though it may grow in another, or be amorphous.", "method": "Plane-wave PAW DFT in our DFT code. rev-vdW-DF2 made the structures and vibrations, from starts that learned potentials proposed, and r²SCAN+rVV10, optB88-vdW and RPBE are single points on those structures. optB88-vdW is close kin to rev-vdW-DF2, so their agreement shows little. RPBE has no dispersion, so it binds large fragments too weakly, to the slab and to each other. A star marks what is adsorbed. Energies are electronic, with no zero-point energy unless they say so. PET-MAD ran with D3 dispersion. The slab is Al80Cu30, with its lowest 60 atoms held, in a cell of 1.83 nm² by 27.5 Å, with a dipole correction. Its k-mesh is 2×2 shifted for structures and 3×3 for energies, which are extrapolated from a Gaussian smearing of 0.2 eV. Each energy had a search for lower electronic states. rev-vdW-DF2's also tested for a magnet, and the other methods have spin only where it found one. Each layer is the lowest that was found with every copy whole and touching the slab, and with no atom of the slab over about 1.8 Å from its site. It has to repeat with the cell, so an order that doesn't fit is missed. Copies may not come within bonding distance, of about 1.25 single bonds, except by metal, Si or B atoms, or as bare P. Nothing here tests a layer against breaking up, or against a compound of the film. The cell holds only a few copies, and some counts can't pack evenly in it. So where the binding jumps, and by how much, depends on the cell as well as on the ligand. ", "known_errors": ["Against 9 binding energies of H, O and small molecules on Ru, Rh and Ir, derived from measurements, the mean absolute error was 0.33 eV (29% of the mean size) in rev-vdW-DF2, 0.49 (43%) in r²SCAN+rVV10, 0.33 (29%) in optB88-vdW and 0.29 (25%) in RPBE. In rev-vdW-DF2, all of them were too strong. RPBE's error is mostly that of NH₃ and two alkanes, which it binds too weakly or not at all. In rev-vdW-DF2, 7 differences between them of over 0.2 eV (0.61 on average) were 25% off, and 100% had the right sign. So rev-vdW-DF2 missed our pass mark (0.2 eV and 25%, with differences under 50% off and 85% right in sign). Trends between faces are barely tested. No measured case had a halogen, a precursor or a large ligand, or was on Mo or a compound.", "Against the 7 densest layers seen in vacuum on Ru and Rh, the mean absolute error was 0.10 of a layer (17% of the mean size) in rev-vdW-DF2, 0.14 (23%) in r²SCAN+rVV10, 0.10 (17%) in optB88-vdW and 0.08 (14%) in RPBE. Ours end where one more molecule binds by under 30 kT, partly at assumed temperatures, and Cl's and Br's were 56% and 31% too dense in rev-vdW-DF2, though slow sticking may limit the measured ones. Against 2 measured falls of binding with coverage on Ru, the mean absolute error was 0.18 eV (41% of the mean size) in rev-vdW-DF2, 0.15 (34%) in r²SCAN+rVV10, 0.18 (40%) in optB88-vdW and 0.07 (16%) in RPBE. So rev-vdW-DF2 met our pass mark (20% in the layers, and 0.2 eV and 50% in the falls). No measured case was of a large ligand, or on Mo or a compound.", "For 42 random fragments and faces, a search twice as long from another seed differed by 0.010 eV a copy on average over 216 counts (4% of their mean change with coverage), and 0.24 at worst, where no atom of the slab had moved by over 0.8 Å. Where one had, it was 0.037 eV a copy on average over 69 counts (11% of their mean change with coverage), and 0.23 at worst.", "In 54 random cases with no spin in the narrower cells, VASP's r²SCAN+rVV10 gave the changes in a copy's mean energy with coverage within 0.011 eV of this program's on average (2.4% of their mean size), and 0.05 eV at worst."], "search": "At each count the learned potential PET-MAD began 80 to 96 relaxations, of ordered and random arrangements and of changes to the lowest. Another learned potential also ranked the lowest, with short anneals. DFT relaxed up to 5 of each count, and a lower one may exist.", "reaction": "8 CH4(g) + 2 NH3(g) → iPr-amd* + 10.5 H2(g)", "how_to_read": "A further copy's energy is the mean for those added since the row before. Structures have z from the clean slab's highest atom, and leave out H. Distances between copies leave out H.", "clean_face_in_rev-vdW-DF2": {"sides_Å": [[13.52, 0.0], [0.0, 13.52]], "repeats_of_its_smallest_cell": 5, "work_function_eV": 4.06, "highest_atoms_Å": "Al 4.99 8.20 -2.27; Al 10.39 10.90 -2.27; Al 2.28 0.08 -2.27; Al 7.69 2.79 -2.27; Al 13.09 5.49 -2.27; Al 8.20 8.53 -2.27; Al 0.09 11.23 -2.27; Al 5.49 0.42 -2.27; Al 10.90 3.12 -2.27; Al 2.79 5.83 -2.27; Al 5.32 4.98 -2.27; Al 10.73 7.69 -2.27; Al 2.62 10.39 -2.27; Al 8.02 13.09 -2.27; Al 13.43 2.28 -2.27; Al 8.53 5.32 -2.27; Al 0.42 8.02 -2.27; Al 5.83 10.73 -2.27; Al 11.23 13.43 -2.27; Al 3.12 2.62 -2.27; Cu 6.76 6.76 -0.96; Cu 12.16 9.46 -0.96; Cu 4.05 12.16 -0.96; Cu 9.46 1.35 -0.96; Cu 1.35 4.05 -0.96; Cu 2.70 8.11 -0.96; Cu 8.11 10.81 -0.96; Cu 0.00 0.00 -0.96; Cu 5.41 2.70 -0.96; Cu 10.81 5.41 -0.96; Al 9.05 6.87 0.00; Al 0.94 9.57 0.00; Al 6.34 12.28 0.00; Al 11.75 1.46 0.00; Al 3.64 4.16 0.00; Al 6.87 4.47 0.00; Al 12.27 7.17 0.00; Al 4.16 9.88 0.00; Al 9.57 12.58 0.00; Al 1.46 1.77 0.00; Al 6.65 9.05 0.00; Al 12.05 11.75 0.00; Al 3.94 0.94 0.00; Al 9.35 3.64 0.00; Al 1.24 6.34 0.00; Al 4.47 6.65 0.00; Al 9.88 9.35 0.00; Al 1.77 12.05 0.00; Al 7.18 1.24 0.00; Al 12.58 3.94 0.00"}, "layers": [{"copies": 1, "per_nm²": 0.5, "each_further_copy_eV": {"rev-vdW-DF2": 4.77, "r²SCAN+rVV10": 5.66, "optB88-vdW": 4.51, "RPBE": 7.7, "range": "3.19 eV, 56% of their mean size (1.15 eV without RPBE)", "signs": "agree"}, "in_rev-vdW-DF2": {"copies_by_their_bonds": {"N to 1 Al (×2)": 1}, "bonds_to_the_slab_Å": {"N–Al": "1.96"}, "mean_bader_charge_e": -1.01, "work_function_eV": 3.4, "largest_move_of_a_slab_atom_Å": 0.54, "structure_Å": "C 5.66 -0.25 4.40; C 5.45 -0.36 2.91; N 6.02 -1.38 2.23; C 6.74 -2.50 2.90; C 8.00 -2.12 3.68; C 5.82 -3.47 3.65; N 4.77 0.59 2.26; C 4.28 1.83 2.93; C 2.99 1.64 3.74; C 5.35 2.68 3.62"}}, {"copies": 2, "per_nm²": 1.1, "each_further_copy_eV": {"rev-vdW-DF2": 4.71, "r²SCAN+rVV10": 5.64, "optB88-vdW": 4.38, "RPBE": 7.85, "range": "3.47 eV, 61% of their mean size (1.26 eV without RPBE)", "signs": "agree"}, "mean_of_all_copies_eV": {"rev-vdW-DF2": 4.74, "r²SCAN+rVV10": 5.65, "optB88-vdW": 4.45, "RPBE": 7.78}, "in_rev-vdW-DF2": {"copies_by_their_bonds": {"N to 1 Al (×2)": 2}, "bonds_to_the_slab_Å": {"N–Al": "1.96 to 1.97"}, "to_the_nearest_other_copy_Å": "3.92", "mean_bader_charge_e": -1.03, "work_function_eV": 2.96, "largest_move_of_a_slab_atom_Å": 0.54, "structure_Å": "C 1.42 0.43 4.42; C 1.51 0.46 2.91; N 1.94 -0.64 2.26; C 2.59 -1.79 2.95; C 1.68 -2.60 3.88; C 3.98 -1.47 3.53; N 1.12 1.55 2.24; C 0.58 2.77 2.91; C -0.69 2.56 3.74; C 1.65 3.63 3.59; C 7.80 0.24 4.39; C 8.05 0.37 2.91; N 7.47 1.38 2.23; C 6.77 2.51 2.89; C 5.46 2.15 3.62; C 7.69 3.44 3.68; N 8.76 -0.57 2.27; C 9.31 -1.78 2.95; C 10.58 -1.50 3.77; C 8.28 -2.68 3.65"}}, {"copies": 3, "per_nm²": 1.6, "each_further_copy_eV": {"rev-vdW-DF2": 4.99, "r²SCAN+rVV10": 5.9, "optB88-vdW": 4.61, "RPBE": 8.6, "range": "3.99 eV, 66% of their mean size (1.29 eV without RPBE)", "signs": "agree"}, "mean_of_all_copies_eV": {"rev-vdW-DF2": 4.83, "r²SCAN+rVV10": 5.73, "optB88-vdW": 4.5, "RPBE": 8.05}, "in_rev-vdW-DF2": {"copies_by_their_bonds": {"N to 1 Al (×2)": 3}, "bonds_to_the_slab_Å": {"N–Al": "1.96 to 1.98"}, "to_the_nearest_other_copy_Å": "3.69 to 3.75", "mean_bader_charge_e": -1.04, "work_function_eV": 2.64, "largest_move_of_a_slab_atom_Å": 0.65, "structure_Å": "C 8.04 0.07 4.42; C 8.09 0.16 2.91; N 7.54 1.20 2.26; C 6.88 2.32 2.98; C 7.76 3.05 4.00; C 5.48 1.96 3.49; N 8.73 -0.81 2.23; C 9.17 -2.09 2.86; C 10.30 -1.98 3.88; C 8.03 -3.01 3.29; C 13.49 3.44 4.46; C 13.51 3.36 2.95; N 14.11 2.31 2.35; C 14.44 1.08 3.11; C 13.17 0.30 3.48; C 15.46 1.22 4.25; N 12.93 4.33 2.23; C 12.36 5.55 2.85; C 10.99 5.35 3.50; C 13.34 6.41 3.65; C 4.26 8.70 4.41; C 4.28 8.67 2.89; N 4.67 7.55 2.26; C 5.40 6.47 2.97; C 4.56 5.66 3.96; C 6.79 6.91 3.46; N 3.88 9.75 2.20; C 3.40 10.98 2.88; C 2.18 10.80 3.79; C 4.52 11.84 3.46"}}, {"copies": 4, "per_nm²": 2.2, "each_further_copy_eV": {"rev-vdW-DF2": 7.43, "r²SCAN+rVV10": 8.01, "optB88-vdW": 7.03, "RPBE": 12.92, "range": "5.89 eV, 67% of their mean size (0.98 eV without RPBE)", "signs": "agree"}, "mean_of_all_copies_eV": {"rev-vdW-DF2": 5.48, "r²SCAN+rVV10": 6.3, "optB88-vdW": 5.13, "RPBE": 9.27}, "in_rev-vdW-DF2": {"copies_by_their_bonds": {"N to 1 Al (×2)": 4}, "bonds_to_the_slab_Å": {"N–Al": "1.89 to 2.15"}, "to_the_nearest_other_copy_Å": "3.13 to 3.20", "mean_bader_charge_e": -1.06, "work_function_eV": 2.36, "largest_move_of_a_slab_atom_Å": 0.65, "structure_Å": "C -0.90 10.43 2.81; C 0.39 10.98 2.28; N 0.73 12.25 2.26; C -0.10 13.19 3.04; C -0.09 12.85 4.54; C 0.39 14.62 2.85; N 1.29 10.08 1.73; C 2.38 9.70 2.68; C 1.82 9.15 4.00; C 3.35 10.83 3.01; C 10.35 4.80 4.38; C 9.82 4.91 2.97; N 9.43 6.09 2.47; C 9.24 7.30 3.33; C 10.43 8.25 3.31; C 8.76 7.16 4.79; N 9.80 3.79 2.23; C 9.61 2.46 2.87; C 10.71 1.90 3.79; C 8.22 2.38 3.50; C 3.31 5.80 4.41; C 3.17 6.25 2.96; N 4.24 6.73 2.32; C 5.53 6.89 3.03; C 5.47 7.71 4.33; C 6.27 5.55 3.19; N 1.97 6.12 2.36; C 0.87 5.70 3.27; C -0.47 6.36 2.99; C 0.71 4.19 3.30; C 5.91 13.18 4.42; C 5.70 13.15 2.92; N 6.43 12.33 2.16; C 7.55 11.52 2.70; C 7.08 10.37 3.56; C 8.75 12.29 3.27; N 4.75 13.94 2.38; C 4.00 14.93 3.19; C 3.30 14.48 4.48; C 4.79 16.21 3.41"}}, {"copies": 5, "per_nm²": 2.7, "mean_of_all_copies_eV": {"rev-vdW-DF2": 6.73, "r²SCAN+rVV10": 7.61, "optB88-vdW": 6.38, "RPBE": 10.71}, "in_rev-vdW-DF2": {"copies_by_their_bonds": {"N to 1 Al (×2)": 4, "N to 1 Al": 1}, "bonds_to_the_slab_Å": {"N–Al": "1.97 to 2.26"}, "to_the_nearest_other_copy_Å": "2.87 to 3.15", "work_function_eV": 2.39, "largest_move_of_a_slab_atom_Å": 1.39, "structure_Å": "C 4.95 10.12 5.50; C 3.96 10.45 4.37; N 2.87 11.12 4.58; C 2.38 11.57 5.88; C 1.63 10.44 6.59; C 3.33 12.29 6.85; N 4.32 10.03 3.09; C 4.72 8.60 3.14; C 3.84 7.88 2.16; C 6.20 8.35 2.89; C 11.08 12.10 4.49; C 11.06 11.99 2.97; N 9.91 12.27 2.33; C 8.58 12.29 3.03; C 8.02 10.89 3.11; C 8.34 12.99 4.40; N 12.20 11.69 2.30; C 13.46 11.45 3.06; C 13.90 9.97 3.00; C 14.58 12.41 2.63; C 8.14 3.78 4.36; C 7.86 4.14 2.91; N 8.76 3.83 1.98; C 10.07 3.28 2.36; C 10.04 1.84 2.85; C 10.92 4.22 3.20; N 6.69 4.73 2.59; C 5.75 5.17 3.68; C 4.84 4.11 4.29; C 6.34 5.99 4.85; C 12.48 6.62 4.58; C 12.67 6.92 3.10; N 11.67 7.52 2.42; C 10.55 8.16 3.14; C 9.37 7.25 3.42; C 10.88 8.95 4.41; N 13.81 6.57 2.50; C 14.79 5.88 3.35; C 15.74 5.16 2.44; C 15.47 6.77 4.42; C 3.06 1.20 4.32; C 2.75 1.48 2.86; N 3.68 1.20 1.94; C 5.00 0.66 2.30; C 4.99 -0.70 2.96; C 5.98 1.60 2.96; N 1.56 1.98 2.50; C 0.56 2.39 3.53; C -0.41 1.28 3.92; C 1.02 3.06 4.85"}}], "denser_layers": "The search stopped once further copies bound over 3.5 eV more weakly than a lone one on PET-MAD. ", "lower_structures": ["In rev-vdW-DF2, with 5 in the cell, a start in which a copy rose out of contact with the slab ended 0.35 eV a cell lower, so that layer is at best metastable."], "whether_the_methods_agree_on_further_copies": {"margin_eV": 0.05, "on_each_member's_sign": {"agree": 4, "disagree": 0}, "on_each_pair's_order": {"agree": 5, "disagree": 1}}, "doubts": ["Some of these results are doubtful; see the notes after them."], "notes_on_the_results": {"doubts": ["With 5 in the cell, atoms of the slab move by up to 1.4 Å, which the listed structures don't show. So those energies include a lifting of atoms or a rebuilding of the face, which wasn't searched for itself. They can lie several eV a cell above the lowest, so no further copy's energy is listed between such a row and the next."]}, "run_times": ["a search for a fragment's layers with the learned potential PET-MAD (245 atoms): 4,345 s on 16 vCPUs (AMD EPYC).", "anneals by molecular dynamics, and relaxations with a learned potential, and not DFT, 5 runs (137 to 245 atoms): 120 to 150 s each on one shared H100.", "relaxations with a learned potential, and not DFT, 5 runs (137 to 245 atoms): 2 to 8 s each on one shared H100.", "rev-vdW-DF2 relaxation of a slab in our DFT code, 23 runs (110 to 245 atoms): 31 to 591 s each on 16 vCPUs (AMD EPYC).", "rev-vdW-DF2 single point on a slab in our DFT code, with a search for lower electronic states, 5 runs (110 to 191 atoms): 26 to 320 s each on 16 vCPUs (AMD EPYC).", "r²SCAN+rVV10 single point on a slab in our DFT code, with a search for lower electronic states, 4 runs (110 to 191 atoms): 165 to 318 s each on 16 vCPUs (AMD EPYC).", "optB88-vdW single point on a slab in our DFT code, with a search for lower electronic states, 4 runs (110 to 191 atoms): 61 to 138 s each on 16 vCPUs (AMD EPYC).", "RPBE single point on a slab in our DFT code, with a search for lower electronic states, 4 runs (110 to 191 atoms): 47 to 92 s each on 16 vCPUs (AMD EPYC).", "rev-vdW-DF2 single point on a slab in our DFT code, with a search for lower electronic states, 2 runs (218 to 245 atoms): 184 to 197 s each on 32 vCPUs (AMD EPYC).", "r²SCAN+rVV10 single point on a slab in our DFT code, with a search for lower electronic states, 2 runs (218 to 245 atoms): 180 to 257 s each on 32 vCPUs (AMD EPYC).", "optB88-vdW single point on a slab in our DFT code, with a search for lower electronic states, 2 runs (218 to 245 atoms): 64 to 76 s each on 32 vCPUs (AMD EPYC).", "RPBE single point on a slab in our DFT code, with a search for lower electronic states, 2 runs (218 to 245 atoms): 49 to 66 s each on 32 vCPUs (AMD EPYC)."]}